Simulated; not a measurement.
{"formula": "Sc2OBr2", "space_group": "C2/m", "property": "band gap", "method": {"name": "HSE06, without phonons or spin–orbit coupling", "program": "dft", "known_error": "We have no test on such magnets, and in our tests on 44 magnetic insulators of 3d metals HSE06 missed the measured gap by 0.7 eV on average."}, "notes": ["The least direct gap is taken within one spin.", "HSE06's band edges were sought on its k-mesh, at points where the ground state's bands lie at or near their edges, and where its own levels pointed to a narrower gap. So a place that symmetry doesn't fix is usually taken from those bands, and is only rough.", "Coordinates of k are in the reciprocal axes of the conventional cell.", "The remaining notes are on the crystal's structure and ground state.", "r²SCAN+rVV10 can choose the wrong magnetic order, or give one to a crystal that really has none."], "caution": "The crystal's structure or ground state is in some doubt; see the notes after the results.", "structure": {"cell": {"a": 18.971, "b": 3.622, "c": 6.331, "beta": 96.26}, "sites": [["Sc", "4i", 0.1806, 0, 0.3821], ["Sc", "4i", 0.3176, 0, 0.0867], ["O", "4i", 0.2092, 0, 0.078], ["Br", "4i", 0.0913, 0, 0.6935], ["Br", "4i", 0.4178, 0, 0.7983]], "relaxed_in": "r²SCAN+rVV10", "starting_structure": "a calculated one from the Alexandria database"}, "values": {"band_gap_eV": 0.64, "gap_type": "indirect", "valence_top_at": "near k = (1, 0.3, −0.5)", "conduction_bottom_at": "zone-boundary point k = (1, 0, −0.5)", "least_direct_gap_eV": 0.75, "least_direct_gap_at": "zone-boundary point k = (1, 0, −0.5)"}, "ground_state": {"method": "r²SCAN+rVV10", "program": "dft", "energy_above_hull_meV_per_atom": 14, "band_gap_eV": 0.34, "magnetic_order": "ferrimagnetic", "kind_of_order_is_decided_in_this_method": false}, "notes_on_the_results": {"notes": ["Both edges belong to the spin of the positive moments.", "The remaining notes are on the crystal's structure and ground state.", "The magnetic order is undecided, since a rougher run with opposed spins, which are slight within the atomic spheres, ended near or below parallel spins and wasn't followed up."]}, "run_times": {"this_property": ["HSE06 single point with band energies (10 atoms, 36 k-points, bands at 11 k-points, spin-polarised): 86 s on 16 vCPUs (AMD EPYC)."]}}